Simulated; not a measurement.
{"material": "amorphous Ge₂₄As₁₀Te₄₂Se₂₄", "nominal_atomic_percent": {"As": 10.0, "Ge": 24.0, "Se": 24.0, "Te": 42.0}, "how_its_cells_were_made": "A learned potential (a NEP) cooled 6 melts of about 100 atoms (starting temperature 1200 K) at 0.7 K/ps, under 0.3 GPa, and another, PET-MAD, annealed them. VASP, in r²SCAN+rVV10 without spin, then relaxed each glass's atoms and volume at 0 K. The melts were cooled under a load, which was chosen to bring six trial glasses near their measured densities. So fast a quench leaves more disorder than a real glass has, and the composition may really crystallise or unmix.", "cell": "Number 2 of 6. One cell's values scatter about the glass's.", "atoms_in_the_cell": {"As": 10, "Ge": 24, "Se": 24, "Te": 42}, "structure": {"method": "A learned potential's quench, last relaxed in r²SCAN+rVV10 by our DFT code.", "cubic_cell_side_angstrom": 14.846, "positions_angstrom": {"As": [[6.07, 2.66, 13.61], [9.09, 9.17, 1.21], [14.44, 13.87, 7.41], [7.99, 13.67, 9.4], [8.82, 1.83, 7.58], [2.96, 8.79, 13.56], [6.24, 14.81, 10.73], [4.7, 2.9, 3.16], [3.55, 7.85, 3.14], [14.6, 8.2, 11.88]], "Ge": [[2.17, 10.74, 10.54], [11.43, 8.47, 6.41], [14.25, 6.68, 7.81], [6.92, 1.27, 0.67], [0.64, 8.11, 14.22], [14.56, 0.8, 9.11], [13.02, 5.37, 0.44], [2.59, 13.63, 9.63], [2.28, 8.63, 7.85], [9.73, 13.92, 0.86], [1.58, 11.41, 1.12], [4.44, 9.99, 5.89], [5.43, 1.03, 8.6], [9.72, 11.85, 3.73], [7.37, 3.84, 7.71], [1.13, 1.97, 2.6], [8.05, 7.39, 7.89], [5.48, 6.31, 5.67], [10.98, 14.5, 8.04], [0.91, 4.45, 9.64], [7.02, 12.76, 6.35], [2.94, 1.35, 0.51], [12.69, 2.97, 7.09], [14.73, 14.51, 0.04]], "Se": [[8.65, 9.21, 9.31], [13.58, 5.47, 9.77], [3.81, 12.37, 11.25], [2.94, 8.54, 10.2], [5.58, 7.08, 7.92], [11.72, 10.73, 3.14], [0.84, 2.62, 8.06], [9.81, 7.38, 2.68], [9.78, 14.17, 3.23], [3.4, 5.86, 4.6], [3.93, 6.62, 14.15], [0.99, 14.8, 10.96], [7.46, 13.85, 0.16], [3.62, 3.67, 1.15], [5.36, 0.7, 2.39], [6.32, 12.15, 8.52], [7.91, 10.84, 2.53], [2.44, 9.6, 4.4], [3.42, 0.06, 7.82], [5.19, 3.41, 8.61], [4.34, 1.12, 13.18], [1.7, 11.76, 8.4], [7.12, 4.62, 5.43], [1.76, 13.17, 14.35]], "Te": [[8.93, 5.29, 9.19], [9.51, 11.93, 6.32], [0.74, 5.74, 0.5], [10.23, 2.85, 5.69], [12.73, 6.24, 5.8], [1.96, 5.84, 7.66], [12.64, 13.86, 13.35], [12.71, 12.56, 8.83], [12.22, 4.1, 2.59], [12.04, 8.12, 12.36], [14.39, 9.21, 8.23], [9.83, 4.59, 12.78], [12.16, 1.71, 9.65], [6.86, 8.0, 0.37], [0.1, 10.78, 12.07], [2.8, 1.9, 4.71], [3.9, 10.27, 0.68], [6.83, 0.63, 6.28], [11.72, 7.67, 0.25], [4.45, 5.53, 11.88], [2.51, 3.62, 11.59], [7.16, 11.66, 12.79], [7.67, 7.6, 12.61], [12.64, 0.39, 5.99], [12.9, 10.42, 5.4], [9.13, 7.73, 5.36], [5.13, 12.31, 4.67], [0.47, 2.02, 14.08], [9.04, 2.34, 1.86], [10.96, 1.15, 14.81], [11.18, 8.76, 9.03], [1.43, 12.52, 3.49], [14.37, 14.44, 2.69], [14.53, 3.7, 4.06], [6.05, 9.55, 11.45], [14.39, 9.81, 1.01], [12.54, 3.9, 13.13], [6.03, 8.36, 4.09], [9.22, 4.91, 0.6], [7.78, 1.82, 11.67], [9.3, 12.4, 11.25], [11.11, 11.96, 14.66]]}}, "density": {"method": "The volume that VASP's r²SCAN+rVV10 gave after the learned potential's quench.", "known_error": "It was about 4% under the measured density in 32 chalcogenide glasses and films.", "g_per_cm3": 4.95}, "thermal_conductivity": {"method": "Calculated by the harmonic theory of Allen and Feldman, in r²SCAN+rVV10 without spin, by our plane-wave PAW DFT code. That relaxed the cell's atoms again at its volume, to 0.003 eV/Å, and found its force constants by perturbation theory, at 300 eV and Γ. They were interpolated to 4×4×4 wavevectors, with the long-ranged forces of the Born charges. A mode's diffusivity sums its couplings to the others by the heat flux, and we gave that sum's delta function a Gaussian's standard deviation of 0.33 meV, which is four spacings of the lower half of the modes. The modes have Bose–Einstein statistics, and the structure is frozen at every temperature. Anharmonicity, the long free paths of sound waves, any electrons' heat and a film's interfaces are left out.", "known_error": "It usually reads low, and it failed its check on changes. For about 35 chalcogenide glasses and films at room temperature, it gave a median of about 0.75 of the measured value, and 0.6 to 1.15 for eight in ten. Most bulk selenides read about 0.7, as did Ge₂Sb₂Te₅, the best-measured film, while one laboratory's films and two Te-rich glasses mostly read high. It followed the changes among bulk Ge–Ga–Se glasses, but among like tellurides it did worse than assuming none. Other temperatures are unchecked, and many such glasses soften or crystallise below 600 K.", "cautions": ["Some of these results are doubtful; see the notes after them."], "at_300_k_w_per_m_k": 0.129, "along_x_y_and_z_at_300_k_w_per_m_k": [0.126, 0.157, 0.106], "by_temperature_w_per_m_k": {"100 K": 0.121, "150 K": 0.126, "200 K": 0.128, "250 K": 0.129, "300 K": 0.129, "400 K": 0.13, "500 K": 0.13, "600 K": 0.13}, "notes_on_the_results": {"cautions": ["In this cell, some interpolated modes away from Γ are imaginary, and are left out."]}}, "dielectric_response": {"method": "Perturbation theory in r²SCAN+rVV10 by our DFT code, on one shifted k-point, with the ions' part from the harmonic modes at Γ. One soft mode can dominate that part in a cell.", "known_error": "These weren't checked against measurements, and defect levels in a quenched cell's gap can inflate them. In 99 chalcogenide cells the electronic constant was a median 6% above that of a method in VASP, and the static one 9%. In this cell, the program warned that the k-points may be too few for this response.", "electronic_dielectric_constant": 12.2, "static_dielectric_constant": 19.6, "mean_born_charges_e": {"As": 0.94, "Ge": 2.27, "Se": -1.82, "Te": -0.48}}, "run_times": ["r²SCAN+rVV10 relaxation, perturbation theory with a field and Allen–Feldman sums in our DFT code (100 atoms): 2,716 s on 16 vCPUs (AMD EPYC)."]}